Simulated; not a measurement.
{"formula": "Sc3TiAs4", "space_group": "Cmmm", "property": "optical response and colour of a metal", "method": {"name": "r²SCAN", "program": "dft", "known_error": "In our tests on 21 metals, its reflectance near 633 nm missed the measured one by 4 percentage points in the median, but by 19 to 28 in copper, TiN and AuAl₂, and in an earlier test by 38 in VN."}, "notes": ["The spectrum is that of independent particles, without local fields or spin–orbit coupling. The free electrons' damping isn't calculated, but taken as 0.1 eV. The transitions between bands are smeared by 0.1 eV, and their lifetimes, which would smooth peaks and dips, are left out.", "A reflectance is a flat surface's at normal incidence, and the colour is that of its mirror reflection in daylight. They and ε are means over polarisations. The film is free-standing and has that mean ε, and the sunlight is AM1.5G. The sphere is far smaller than the wavelength, and a value for a range is a mean over photon energy.", "The lowest plasmon is taken as the first energy at which ε₁ rises through zero with an ε₂ under 2, or under 5 if that zero is sharp. The strongest peak of energy loss can lie far higher. Over 8 eV ε₁ often grazes zero, so the plasmon can be many eV wide, and another zero could have counted. Its energy hasn't been tested against measurement."], "values": {"unscreened_plasma_energy_of_free_electrons_eV": 3.59, "least_unscreened_plasma_energy_over_polarisations_eV": 3.39, "polarisation_of_plasmon_and_onset": "none, as they are those of the mean ε", "lowest_plasmon_eV": 17.83, "interband_onset_eV": null, "reflectance_percent": {"450 nm": 42, "550 nm": 43, "633 nm": 41, "650 nm": 41}, "permittivity_at_633_nm": {"ε1": 9.1, "ε2": 13}, "interband_ε2": {"0.5 eV": 10, "0.75 eV": 13, "1 eV": 12, "1.25 eV": 13, "1.5 eV": 12, "2 eV": 13, "3 eV": 13, "5 eV": 9.2}, "colour_CIELAB": {"L*": 71, "a*": -1, "b*": 0, "C*": 1}, "sunlight_absorbed_by_an_opaque_piece_percent": 56, "daylight_through_a_10_nm_film_percent": 30, "width_of_hyperbolic_range_eV": 0.0, "absorption_of_a_small_sphere_in_water_um2_per_um3": {"400 to 700 nm": 13, "700 to 1350 nm": 6.6}, "mean_interband_ε2_from_800_to_2500_nm": 12}, "structure": {"cell": {"a": 7.645, "b": 10.766, "c": 3.804}, "sites": [["Sc", "2a", 0, 0, 0], ["Sc", "4f", 0.25, 0.25, 0.5], ["Ti", "2b", 0.5, 0, 0], ["As", "4h", 0.2592, 0, 0.5], ["As", "4i", 0, 0.2548, 0]], "relaxed_in": "r²SCAN", "starting_structure": "a calculated one from the Alexandria database"}, "ground_state": {"method": "r²SCAN", "program": "dft", "energy_above_hull_meV_per_atom": 32, "magnetic_order": "none"}, "notes_on_the_results": {"notes": ["The free electrons' plasma energy is 3.59 eV (3.4 along a, 3.7 along b and 3.7 along c). The mean ε₁ first rises through zero at 0.83 eV, but with an ε₂ of 15 that is too damped to count as a plasmon. The lowest zero that is sharp, or has little loss, is the plasmon at 17.83 eV.", "Up to 8 eV, the mean ε₂ of the transitions between bands has local peaks of 14 at 2.2 eV and 7.4 at 7.2 eV. It is already over 1 at 0.3 eV, the lowest energy that is looked at, so no onset is given. A clear window, in which it stays under 1 just above the plasmon, is looked for only where the plasmon lies under 5 eV.", "The absorption of a small sphere of it in water has no strong, clear peak between 0.5 and 5 eV, but rises to 54 μm² per μm³ by 5 eV. The sphere's plasmon needs ε₁ near −3.5 and a small ε₂.", "From 4.16 eV to 4.50 eV, ε₁ is negative for one polarisation and positive for another, and that is the widest of several such stretches. But to count as hyperbolic it has to be larger in size than ε₂ in both, and no such range is 0.05 eV wide. Within that stretch it comes nearest at 4.40 eV, where ε is 0.74 + 10i along a, −0.61 + 9.8i along b and 0.21 + 10i along c."]}, "run_times": {"this_property": ["r²SCAN single point with independent-particle optics (8 atoms, 384 k-points, 192-point k-mesh for the optics, 120 bands, k·p interpolation between the k-points): 72 s on 4 vCPUs (AMD EPYC)."]}}